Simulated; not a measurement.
{"formula": "NdN", "space_group": "Fm-3m", "property": "elastic stiffness", "method": {"name": "r²SCAN, from the stresses under strains of about 1% with the atoms relaxed, at 0 K", "program": "our DFT code", "known_error": "In our tests of r²SCAN on semiconductors and insulators without moments, the bulk modulus was typically 6% from the measured one (167 crystals), and the shear modulus 4%, mostly too high (57)."}, "notes": ["The constants are the independent ones, in Voigt's notation.", "The first three moduli are a polycrystal's, as Hill's means of Reuss's and Voigt's bounds, and they give the sound speeds and the Debye temperature. The hydrostatic bulk modulus is a single crystal's, in the limit of zero pressure. The minimum conductivity is Cahill's estimate of what vibrations alone would carry in the same solid fully disordered, at high temperature, and isn't the crystal's.", "An elastically stable crystal can still have unstable vibrations.", "With 4f held in the core, any softening from those electrons' order or their response to a strain is left out. In our tests on 19 such crystals of trivalent lanthanides, eight of them elements, the bulk modulus was typically 4% from the measured one.", "The remaining notes are on the crystal's structure and ground state.", "Nd is calculated as trivalent, with its 4f electrons held in the core, so their moment and levels are left out. Its PAW file is pslibrary's, regenerated with an added f projector that was set by agreement with VASP."], "caution": "The crystal's structure or ground state is in some doubt; see the notes after the results.", "structure": {"cell": {"a": 5.156}, "sites": [["Nd", "4a", 0, 0, 0], ["N", "4b", 0.5, 0.5, 0.5]], "relaxed_in": "r²SCAN", "starting_structure": "a measured one from the Crystallography Open Database"}, "values": {"bulk_modulus_GPa": 147, "shear_modulus_GPa": 103, "young_modulus_GPa": 250, "poisson_ratio": 0.22, "elastically_stable": true, "elastic_constants_GPa": {"C11": 295, "C12": 73.8, "C44": 98.1}, "density_g_per_cm3": 7.67, "hydrostatic_bulk_modulus_GPa": 147, "bulk_modulus_bounds_GPa": [147, 147], "shear_modulus_bounds_GPa": [103, 103], "universal_anisotropy_index": 0.01, "bulk_over_shear_modulus": 1.43, "young_moduli_along_x_y_z_GPa": [265, 265, 265], "linear_compressibilities_along_x_y_z_per_TPa": [2.26, 2.26, 2.26], "longitudinal_sound_speed_km_per_s": 6.09, "transverse_sound_speed_km_per_s": 3.66, "mean_sound_speed_km_per_s": 4.05, "debye_temperature_K": 468, "minimum_lattice_thermal_conductivity_W_per_m_K": 1.1}, "measured": ["The measured bulk modulus is 146 ± 12 GPa, by high-pressure x-ray diffraction, on a powder (Ehrenreich-Petersen et al., Journal of Applied Physics, 2020).", "A bulk modulus that is fitted to volumes under pressure depends on how fast the fit lets it rise with pressure, and can be off by several per cent. At room temperature it also tends to lie below its value at 0 K.", "Measured: Debye temperature 300 K.", "Measured: Debye temperature 360 K (ceramic, calorimetric, approximate value).", "Measured: density 7.69 g/cm³ (cubic, 298 K).", "Measured: density 7.73 g/cm³.", "Measured: density 7.7 g/cm³ (X-ray density)."], "ground_state": {"method": "r²SCAN", "program": "our DFT code", "energy_above_hull_meV_per_atom": 0, "magnetic_order_without_4f_moments": "none"}, "notes_on_the_results": {"notes": ["The remaining notes are on the crystal's structure and ground state.", "In r²SCAN, a gap as narrow as this crystal's is often half the real one, or less."]}, "run_times": {"this_property": ["Our DFT code, r²SCAN relaxation in a fixed cell for the elastic constants, 2 runs (2 atoms, 22×22×22 k-mesh, 1 step): 8 to 12 s each on 16 vCPUs (AMD EPYC)."]}}